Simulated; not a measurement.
{"formula": "YZrPt6", "space_group": "P4/mmm", "property": "plasma frequency and Fermi velocity", "method": {"name": "r²SCAN", "program": "The DFT code and BoltzTraP2 26.3.1", "known_error": "In our tests on 28 metals, its plasma frequencies missed the measured ones by 13% in the median and were mostly too high, most of all in the magnets Fe and FeSn, at 1.7 and 2.6 times the measured."}, "notes": ["BoltzTraP2 interpolated the bands from 160 irreducible k-points. The sums over the Fermi surface are at 300 K, without spin–orbit coupling. The plasma frequency is Drude's, unscreened. All electrons are taken to have one mean free path λ, which isn't calculated. Correlations that make electrons heavier are left out."], "structure": {"cell": {"a": 4.057, "c": 8.121}, "sites": [["Y", "1a", 0, 0, 0], ["Zr", "1b", 0, 0, 0.5], ["Pt", "1c", 0.5, 0.5, 0], ["Pt", "1d", 0.5, 0.5, 0.5], ["Pt", "4i", 0, 0.5, 0.2586]], "relaxed_in": "r²SCAN", "starting_structure": "a calculated one from the Alexandria database"}, "values": {"plasma_frequency_eV": 3.64, "rms_fermi_velocity_1e5_m_per_s": 4.53, "resistivity_times_mean_free_path_1e-16_ohm_m2": 19.1, "lowest_plasma_frequency_eV": 3.4, "highest_plasma_frequency_eV": 3.75, "resistivity_times_mean_free_path_along_best_axis_1e-16_ohm_m2": 18.4, "resistivity_times_mean_free_path_along_worst_axis_1e-16_ohm_m2": 20.7}, "ground_state": {"method": "r²SCAN", "program": "dft", "energy_above_hull_meV_per_atom": 0, "magnetic_order": "none"}, "notes_on_the_results": {"notes": ["The plasma frequency is 3.75 eV in the ab plane and 3.40 along c, with a root mean square of 3.64. On their own k-mesh, these sums have 0.41 states per eV and atom at the Fermi level.", "The resistivity times λ is 18.4 × 10⁻¹⁶ Ω m² in the ab plane and 20.7 along c, with a harmonic mean of 19.1."]}, "run_times": {"this_property": ["r²SCAN single point with band energies, 2 runs (8 atoms, 384 k-points): 18 s (bands at 65 k-points) and 25 s (bands at 160 k-points) on 4 vCPUs (AMD EPYC).", "r²SCAN single point with band energies (8 atoms, 384 k-points, bands at 320 k-points): 12 s on 16 vCPUs (AMD EPYC).", "BoltzTraP2, band interpolation and Boltzmann transport, 2 runs (8 atoms, 6 bands): 9 s (65 irreducible k-points) and 11 s (160 irreducible k-points) on 4 vCPUs (Intel Xeon).", "Together these used 7.4 vCPU-minutes."]}}